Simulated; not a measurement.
{"formula": "Ta4AlC3", "space_group": "P6_3/mmc", "property": "the elastic constants, and the bulk, shear and Young's moduli", "method": {"name": "small strains, starting from the crystal as relaxed in r²SCAN", "program": "VASP 6.6.1", "run_in": "r²SCAN", "as_run": ["VASP strained the relaxed crystal, in r²SCAN."], "in_general": "The cell is strained slightly along each independent direction, its atoms are relaxed, and the elastic constants are read from the stresses, in the ground state's own method and magnetic order. The moduli are Hill's means for a dense polycrystal at 0 K. They say how a perfect crystal gives at first, and nothing of when it yields or breaks. Our DFT code, VASP or ABINIT gives the forces and stresses, and our own scripts fit the constants to them. Outside our DFT code they also relax the atoms, and they correct VASP's stress for its cutoff.", "caveats": ["Two forms have this group. This is β, with some Ta in trigonal prisms of C, and α is calculated apart."]}, "notes": ["VASP strained the relaxed crystal, in r²SCAN."], "structure": {"cell": {"a": 3.087, "c": 24.627}, "sites": [["Ta", "4f", "1/3", "2/3", 0.0547], ["Ta", "4f", "1/3", "2/3", 0.6594], ["Al", "2c", "1/3", "2/3", 0.25], ["C", "2a", 0, 0, 0], ["C", "4e", 0, 0, 0.1105]], "relaxed_in": "r²SCAN", "starting_structure": "a calculated one from the Materials Project"}, "values": {"bulk_modulus_in_GPa": 253, "shear_modulus_in_GPa": 157, "Young's_modulus_in_GPa": 391}, "notes_on_the_results": {"notes": ["Elastic constants in GPa (atoms relaxed under strains of about 2%, x along a and y in the plane of a and b): C₁₁ = 487, C₁₂ = 143, C₁₃ = 144, C₃₃ = 445, C₄₄ = 144.", "A polycrystal, by Hill's mean: bulk modulus 253 GPa, shear modulus 157 GPa, Young's modulus 391 GPa, Poisson's ratio 0.24."]}, "run_times": {"this_calculation": ["The learned potential PET-OMat, finite-difference Hessian to precondition DFT's relaxation, 4 runs (16 atoms): 8 to 9 s each on 4 vCPUs (AMD EPYC), summing to 34 s.", "VASP, r²SCAN relaxation in a fixed cell for the elastic constants, 2 runs (16 atoms, 1,083 k-points): 21 min (3 steps) and 52 min (4 steps) on 16 vCPUs (AMD EPYC).", "VASP, r²SCAN relaxation in a fixed cell for the elastic constants, 2 runs (16 atoms, 1,083 k-points, 4 steps): 73 min to 1.7 h each on 32 vCPUs.", "Together these used 113 vCPU-hours."]}}